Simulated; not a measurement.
{"formula": "C5H5NIBr", "space_group": "P-1", "property": "orbital make-up of the electronic states", "method": {"name": "r²SCAN+rVV10, with Löwdin's projections of the states", "program": "our DFT code", "known_error": "In our tests on 61 crystals, our DFT code and VASP agreed within 0.05 eV on a centre and 1 point on a share nine times in ten, but another choice of orbitals often changes a share by 10 to 60% of itself, and typically moves a centre by 0.1 eV, or by 0.3 for an early metal's d and 0.7 for a metal's p."}, "notes": ["Our DFT code projects the states on free atoms' orbitals, made orthogonal by Löwdin's method, and our own script averages over energy, so counts and shares are approximate.", "A shell's centre is the mean energy of the middle 80% of its filled states, over all its element's atoms, and its marks are the means around their 10% and 90% points. Its count includes its share of the bonds, so a formally empty shell has one too.", "Energies are from the valence-band top, and states are counted down to −12 eV. A shell may have gaps between its marks, so its centre is a mean and needn't be a level. Weight in a distant band can pull a mark far out, and the centre too.", "The shares of the highest filled and the lowest empty state are means over any states that are degenerate with them. Those within 0.3 eV can differ, since a flatter band nearby can outweigh that state.", "The rest of the states lies in shells that aren't named, such as most elements' outer s, or in no orbital, as between the atoms.", "These states are calculated without spin–orbit coupling, which would split Br 4p and I 5p.", "The remaining notes are on the crystal's structure and ground state.", "In a crystal of molecules, the gap in r²SCAN+rVV10 was typically 35 to 45% narrower than by G₀W₀ in our tests.", "With spin–orbit coupling a gap in r²SCAN+rVV10 is usually too narrow, so it needn't be nearer the real one than the gap without."], "caution": "Some of these results are doubtful; see the notes after them.", "structure": {"cell": {"a": 4.911, "b": 8.37, "c": 9.323, "alpha": 77.47, "beta": 78.81, "gamma": 89.32}, "sites": [["C", "2i", 0.0077, 0.1279, 0.2335], ["C", "2i", 0.0143, 0.439, 0.2883], ["C", "2i", 0.134, 0.5907, 0.815], ["C", "2i", 0.1314, 0.7468, 0.8444], ["C", "2i", 0.1503, 0.165, 0.336], ["H", "2i", -0.0085, 0.9953, 0.785], ["H", "2i", 0.0277, 0.5577, 0.3155], ["H", "2i", 0.2475, 0.4923, 0.8704], ["H", "2i", 0.2679, 0.076, 0.4001], ["H", "2i", 0.2645, 0.338, 0.4372], ["N", "2i", 0.1548, 0.3181, 0.3577], ["I", "2i", 0.5055, 0.2404, 0.6495], ["Br", "2i", 0.3063, 0.7844, 0.9975]], "relaxed_in": "r²SCAN+rVV10", "starting_structure": "a measured one from the Crystallography Open Database"}, "values": {"filled_shells": {"C 2p": {"electrons_per_atom": 2.6, "centre_eV": -5.84, "lower_mark_eV": -9.7, "upper_mark_eV": -2.4}, "H 1s": {"electrons_per_atom": 0.6, "centre_eV": -7.01, "lower_mark_eV": -10.7, "upper_mark_eV": -4.7}, "N 2p": {"electrons_per_atom": 3.1, "centre_eV": -7.16, "lower_mark_eV": -10.7, "upper_mark_eV": -3.4}, "I 5p": {"electrons_per_atom": 5.7, "centre_eV": -0.34, "lower_mark_eV": -0.7, "upper_mark_eV": -0.1}, "Br 4p": {"electrons_per_atom": 5.0, "centre_eV": -3.01, "lower_mark_eV": -6.2, "upper_mark_eV": -1.8}}, "shares_within_0.3_eV_of_the_valence_band_top_percent": {"I 5p": 95, "C 2p": 2, "Br 4p": 1, "the rest": 2}, "shares_within_0.3_eV_of_the_conduction_band_bottom_percent": {"C 2p": 70, "N 2p": 20, "Br 4p": 4, "I 5p": 1, "the rest": 4}, "shares_of_the_highest_filled_state_percent": {"I 5p": 96, "C 2p": 2, "Br 4p": 1, "the rest": 1}, "shares_of_the_lowest_empty_state_percent": {"C 2p": 71, "N 2p": 19, "Br 4p": 4, "I 5p": 1, "the rest": 4}}, "ground_state": {"method": "r²SCAN+rVV10", "program": "our DFT code", "energy_above_hull_meV_per_atom": 246, "magnetic_order": "none"}, "notes_on_the_results": {"notes": ["What a shell has below the lowest energy that is counted, as in the 2s bands of N, O and F, is left out, so its count can be short. That limit may run through a band here, so the marks and centres of H 1s and N 2p may depend on it.", "The remaining notes are on the crystal's structure and ground state.", "Its volume ends 5% smaller than in the measured structure from which it began. The calculation leaves out thermal and zero-point expansion."]}, "run_times": {"this_property": ["Our DFT code, r²SCAN+rVV10 single point with density of states (26 atoms, 45 k-points, 588-point k-mesh for the density of states): 57 s on 16 vCPUs (AMD EPYC)."]}}